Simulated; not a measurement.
{"formula": "C18H16O5", "space_group": "P-1", "property": "relaxed structure and formation energy", "method": {"name": "r²SCAN+rVV10", "program": "dft", "known_error": "On molecular and organic crystals with hydrogen in our tests, none with a Hubbard U, it put 14 formation energies 0.1 eV per atom below their measured enthalpies, and made volumes 5% too small, on average. Its competing phases and elements may have used any of our builds. Put on one zero, their energies agreed within 0.13 meV per atom in nine of ten, but about one magnetic run in fifty ended in another state."}, "notes": ["The hull is built from a list of measured and predicted phases of these elements, in the same method. Most of those were relaxed by a learned potential and then loosely by DFT, which in a few left the potential's cell as it was.", "The formation energy leaves out zero-point energy, which matters with so much hydrogen.", "The cohesive energy is relative to free atoms, and not to free molecules.", "An organic compound can lie far above the hull and still keep, since its bonds change only over high barriers.", "The groups are judged by their atoms' distances, and leave out bonds to metals.", "A label such as C1 counts that element's sites, in the structure's order.", "The formation energy is relative to graphite, H₂ molecules and O₂ molecules.", "Our list of phases has no other structure of this formula, so none was compared.", "In a crystal of molecules, the gap in r²SCAN+rVV10 was typically 35 to 45% narrower than by G₀W₀ in our tests."], "structure": {"cell": {"a": 8.449, "b": 10.197, "c": 10.064, "alpha": 63.7, "beta": 72.29, "gamma": 65.85}, "sites": [["C", "2i", 0.0073, 0.1958, 0.4429], ["C", "2i", 0.0855, 0.8931, 0.8461], ["C", "2i", 0.1486, 0.0133, 0.807], ["C", "2i", 0.1813, 0.4838, 0.0787], ["C", "2i", 0.1755, 0.7445, 0.936], ["C", "2i", 0.223, 0.5861, 0.4379], ["C", "2i", 0.2519, 0.7241, 0.3967], ["C", "2i", 0.2543, 0.2483, 0.8335], ["C", "2i", 0.3017, 0.9888, 0.8541], ["C", "2i", 0.3257, 0.7183, 0.9869], ["C", "2i", 0.3543, 0.4648, 0.3981], ["C", "2i", 0.3666, 0.1177, 0.8121], ["C", "2i", 0.3888, 0.8397, 0.944], ["C", "2i", 0.4126, 0.7481, 0.308], ["C", "2i", 0.4426, 0.2067, 0.4115], ["C", "2i", 0.449, 0.8938, 0.2515], ["C", "2i", 0.4596, 0.3798, 0.7228], ["C", "2i", 0.4847, 0.52, 0.6824], ["H", "2i", 0.0332, 0.0867, 0.1912], ["H", "2i", 0.0424, 0.709, 0.6577], ["H", "2i", 0.083, 0.0916, 0.4185], ["H", "2i", 0.0893, 0.2269, 0.4818], ["H", "2i", 0.0779, 0.1288, 0.7381], ["H", "2i", 0.1083, 0.4115, 0.0912], ["H", "2i", 0.1034, 0.5653, 0.5071], ["H", "2i", 0.1196, 0.263, 0.8872], ["H", "2i", 0.1671, 0.4944, 0.1857], ["H", "2i", 0.3198, 0.4322, 0.0414], ["H", "2i", 0.3933, 0.6047, 0.0602], ["H", "2i", 0.3838, 0.1153, 0.4619], ["H", "2i", 0.3779, 0.6121, 0.7111], ["H", "2i", 0.438, 0.8308, 0.542], ["H", "2i", 0.4731, 0.236, 0.2904], ["H", "2i", 0.5078, 0.8192, 0.9802], ["O", "2i", 0.108, 0.6309, 0.9692], ["O", "2i", 0.1363, 0.8383, 0.4432], ["O", "2i", 0.2963, 0.3754, 0.7964], ["O", "2i", 0.313, 0.3349, 0.4478], ["O", "2i", 0.3377, 0.0168, 0.2566]], "relaxed_in": "r²SCAN+rVV10", "before_relaxation": {"source": "a measured one from the Crystallography Open Database", "space_group": "P-1", "cell": {"a": 8.565, "b": 10.321, "c": 10.556, "alpha": 63.78, "beta": 71.94, "gamma": 65.95}, "sites": [["C", "2i", 0.0023, 0.1983, 0.447], ["C", "2i", 0.0959, 0.8895, 0.8509], ["C", "2i", 0.1593, 0.0084, 0.8089], ["C", "2i", 0.1735, 0.4913, 0.0819], ["C", "2i", 0.1788, 0.7466, 0.94], ["C", "2i", 0.2282, 0.5844, 0.4375], ["C", "2i", 0.2547, 0.7205, 0.3986], ["C", "2i", 0.2642, 0.2417, 0.8353], ["C", "2i", 0.3077, 0.9867, 0.8534], ["C", "2i", 0.3253, 0.7223, 0.987], ["C", "2i", 0.3565, 0.4671, 0.396], ["C", "2i", 0.3722, 0.1162, 0.8105], ["C", "2i", 0.389, 0.8425, 0.9419], ["C", "2i", 0.4112, 0.7474, 0.311], ["C", "2i", 0.4422, 0.2116, 0.4073], ["C", "2i", 0.4469, 0.892, 0.2581], ["C", "2i", 0.4645, 0.3763, 0.7222], ["C", "2i", 0.488, 0.515, 0.6833], ["H", "2i", 0.0027, 0.0941, 0.181], ["H", "2i", 0.0419, 0.717, 0.635], ["H", "2i", 0.0698, 0.1109, 0.4208], ["H", "2i", 0.0738, 0.2233, 0.4813], ["H", "2i", 0.1016, 0.1047, 0.7498], ["H", "2i", 0.1077, 0.4267, 0.1008], ["H", "2i", 0.1239, 0.5702, 0.4921], ["H", "2i", 0.1525, 0.2415, 0.8817], ["H", "2i", 0.1658, 0.5047, 0.1682], ["H", "2i", 0.2924, 0.4452, 0.048], ["H", "2i", 0.3808, 0.6264, 0.0483], ["H", "2i", 0.3976, 0.1275, 0.4482], ["H", "2i", 0.4013, 0.5931, 0.71], ["H", "2i", 0.4545, 0.8178, 0.5555], ["H", "2i", 0.4685, 0.2404, 0.3052], ["H", "2i", 0.4892, 0.8252, 0.9722], ["O", "2i", 0.1064, 0.635, 0.9764], ["O", "2i", 0.1392, 0.8349, 0.4427], ["O", "2i", 0.3039, 0.3697, 0.7984], ["O", "2i", 0.3153, 0.3378, 0.4431], ["O", "2i", 0.3399, 0.0109, 0.2679]]}}, "values": {"formation_energy_eV_per_atom": -0.211, "energy_above_hull_meV_per_atom": 249, "cohesive_energy_eV_per_atom": 5.09, "band_gap_eV": 3.05, "gap_is_direct": false, "least_direct_gap_eV": 3.06, "density_g_per_cm3": 1.48, "volume_Å3_per_atom": 8.99, "magnetic_order": "none", "covalent_groups_of_non_metals_per_formula_unit": {"C18H16O5": 1}, "dimensions_of_bonding": 0, "is_polar": false, "nearest_neighbours_Å": {"C–H": 1.08, "C–O": 1.23, "C–C": 1.35}, "neighbours": {"C1, C4 and C15": "3 H at 1.09 to 1.10 Å and 1 O at 1.43 Å", "C2, C3, C6, C10, C13 and C18": "1 H at 1.08 to 1.09 Å and 2 C at 1.38 to 1.40 Å (C–C–C 117 to 121°)", "C5, C7, C11, C16 and C17": "1 O at 1.23 to 1.36 Å and 2 C at 1.38 to 1.47 Å", "C8": "1 H at 1.08 Å, 1 O at 1.35 Å and 1 C at 1.35 Å (O–C–C 125°)", "C9, C12 and C14": "3 C at 1.35 to 1.47 Å", "H1, H2, H3, H4, H5, H6, H7, H8, H9, H10, H11, H12, H13, H14, H15 and H16": "1 C at 1.08 to 1.10 Å", "O1, O2, O3 and O4": "2 C at 1.34 to 1.43 Å (117 to 119° apart)", "O5": "1 C at 1.23 Å"}, "lowest_mixture_of_other_formulas": [{"formula": "C", "share_of_atoms": 0.423}, {"formula": "H2O", "space_group": "R-3", "share_of_atoms": 0.385, "formation_energy_eV_per_atom": -1.067, "structure_is_from": "the Materials Project"}, {"formula": "CH4", "space_group": "I-43m", "share_of_atoms": 0.192, "formation_energy_eV_per_atom": -0.258, "structure_is_from": "the Materials Project"}], "energy_above_that_mixture_meV_per_atom": 249}, "measured": ["Measured at 298 K: a = 8.565 Å, b = 10.321 Å, c = 10.556 Å, α = 63.78°, β = 71.94° and γ = 65.95° (Li et al., Acta Crystallographica E, 2007; COD 2215138). The relaxed volume is 7.1% smaller. In the measured cell, the relaxed fractional coordinates put every atom but H within 0.12 Å of its measured place, and every H within 0.29 Å. A measured place of H is often rough, above all where it was found with X-rays, which hardly see H and put it too near the atom that it is bonded to."], "notes_on_the_results": {"notes": ["DFT reaches this structure both by itself and after a learned potential has taken the relaxation's first steps. No distortion of lower symmetry was looked for, except any that an order of spins or orbitals brings, so the crystal may be unstable against one.", "Its volume ends 7% smaller than in the measured structure from which it began. The calculation leaves out thermal and zero-point expansion.", "The strongest bonds, judged by their lengths, form separate C₁₈H₁₆O₅ groups, and the shortest contact between those is H–O at 2.22 Å. Between atoms other than H it is C–O at 3.20 Å.", "No moments survive from a start with parallel spins.", "The band gap is indirect, from a point near k = (0.31, −0.14, 0.17) to the zone-boundary point k = (0, 0, 0.5). The least direct gap lies at Γ. Here k is in the reciprocal axes of the conventional cell."]}, "run_times": {"relaxation_and_ground_state": ["The learned potential PET-MAD, first guess at the structure, which DFT may not use (78 atoms): 51 s on 4 vCPUs (AMD EPYC).", "r²SCAN+rVV10 single point, 2 runs (78 atoms, 12 k-points, spin-polarised): 28 to 31 s each on 16 vCPUs (Intel Xeon).", "r²SCAN+rVV10 relaxation, 4 runs (78 atoms): from 32 s (3×3×3 k-mesh, 2 steps) to 63 s (12 k-points, 13 steps) on 16 vCPUs (Intel Xeon), summing to 3.3 min.", "r²SCAN+rVV10 single point with band energies, 2 runs (78 atoms, 3×3×3 k-mesh): 31 s (bands at 53 k-points) and 54 s (bands at 68 k-points) on 16 vCPUs.", "Together these used 94 vCPU-minutes."]}}